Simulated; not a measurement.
{"formula": "C8H7BrClNO", "space_group": "P2_1/c", "property": "band gap", "method": {"name": "HSE06, without phonons or spin–orbit coupling, but for the values that name the coupling", "program": "dft", "known_error": "In our tests on crystals of molecules or rare-gas atoms, HSE06's gap was 2 to 4.6 eV narrower than our G₀W₀'s and 3.8 narrower than one measured band gap, though 0.3 above one edge of absorption."}, "notes": ["Coordinates of k are in the reciprocal axes of the conventional cell."], "structure": {"cell": {"a": 9.391, "b": 4.656, "c": 20.253, "beta": 105.16}, "sites": [["C", "4e", 0.0187, 0.2131, 0.3764], ["C", "4e", 0.0716, 0.1643, 0.8248], ["C", "4e", 0.0785, 0.2074, 0.9439], ["C", "4e", 0.1835, 0.5392, 0.3408], ["C", "4e", 0.1929, 0.0069, 0.9611], ["C", "4e", 0.2437, 0.6154, 0.4085], ["C", "4e", 0.2862, 0.1025, 0.0835], ["C", "4e", 0.3691, 0.5408, 0.6493], ["H", "4e", 0.0254, 0.2241, 0.7718], ["H", "4e", 0.0698, 0.5565, 0.1357], ["H", "4e", 0.037, 0.2024, 0.4844], ["H", "4e", 0.2246, 0.6409, 0.3012], ["H", "4e", 0.2773, 0.7903, 0.5383], ["H", "4e", 0.3507, 0.7713, 0.6497], ["H", "4e", 0.4864, 0.0045, 0.1577], ["O", "4e", 0.258, 0.1396, 0.5799], ["N", "4e", 0.2554, 0.5772, 0.5292], ["Br", "4e", 0.3145, 0.1203, 0.2279], ["Cl", "4e", 0.386, 0.6363, 0.9283]], "relaxed_in": "r²SCAN+rVV10", "starting_structure": "a measured one from the Crystallography Open Database"}, "values": {"band_gap_eV": 4.4, "gap_type": "indirect", "valence_top_at": "zone-boundary point k = (0, 0.5, 0)", "conduction_bottom_at": "zone-boundary point k = (0.5, 0, 0)", "least_direct_gap_eV": 4.49, "least_direct_gap_at": "zone-boundary point k = (0, 0.5, 0)", "band_gap_with_spin_orbit_eV": 4.4}, "ground_state": {"method": "r²SCAN+rVV10", "program": "dft", "energy_above_hull_meV_per_atom": 274, "band_gap_eV": 3.61, "magnetic_order": "none"}, "notes_on_the_results": {"notes": ["Spin–orbit coupling doesn't change the gap in r²SCAN on this structure, and so is taken not to change HSE06's.", "The remaining notes are on the crystal's structure and ground state.", "Its volume ends 7% smaller than in the measured structure from which it began. The calculation leaves out thermal and zero-point expansion."]}, "run_times": {"this_property": ["HSE06 single point with band energies (76 atoms, 8 k-points, bands at 6 k-points): 32 s on 32 vCPUs (Intel Xeon).", "r²SCAN single point, 2 runs (76 atoms): 10 s (15 k-points) and 21 s (48 k-points) on 16 vCPUs (Intel Xeon).", "r²SCAN single point with band energies, 3 runs (76 atoms, 15 k-points): from 16 s (bands at 10 k-points) to 21 s (bands at 35 k-points) on 16 vCPUs, summing to 55 s.", "r²SCAN+SOC single point with band energies (76 atoms, 15 k-points, with a search for the band edges over many further k-points): 59 s on 16 vCPUs (Intel Xeon).", "Together these used 56 vCPU-minutes.", "Of these, the runs added for a study of the band edges with spin–orbit coupling (methods run: r²SCAN, r²SCAN+SOC) used 39 vCPU-minutes.", "A calculation may also rest on runs that weren't added for it."]}}